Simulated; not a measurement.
{"series": "Exchange of I in GaI3 with a co-reactant, in the gas", "what_changes": "the co-reactant", "about": "These values are gathered from the members' own records, and the series may have further members that aren't given here. A pair of members is compared in the methods that have both. The methods disagree on it if two put it in opposite orders, each by more than any stated margin, and it's otherwise too close to tell if one is within that margin. Signs are counted likewise. A percentage is null where the mean size is within the margin. Agreement between methods doesn't show that they're right.", "quantities": [{"quantity": "the reaction's enthalpy at 298 K, in kJ/mol", "methods_and_checks": ["Single points, in Gaussian bases, on PBE0-D3(BJ) structures, with shared vibrational and spin–orbit terms. CCSD(T) is in a triple-zeta basis, with MP2's correction to quadruple zeta. A member may never have been made. The check that follows covers only the members that are marked as within it. On 30 measured exchange enthalpies (nearly all the mean, per ligand, of replacing all of a centre's halides, methyls or hydrides with HF or water), ωB97M-V is off by a mean of 5 kJ/mol (11%), and passes the marks that were set beforehand."], "members": [{"member": "HF, which leaves F on the centre and gives H–I", "note": "It's within the check.", "ωB97M-V": 42.5, "PBE0-D3(BJ)": 53.9, "r²SCAN-D4": 40.2, "ωB97M(2)": 46.4, "CCSD(T)": 50.1}, {"member": "NH3, which leaves NH2 on the centre and gives H–I", "ωB97M-V": 75.4, "PBE0-D3(BJ)": 84.3, "r²SCAN-D4": 79.0, "ωB97M(2)": 78.3, "CCSD(T)": 75.9}, {"member": "H2O, which leaves OH on the centre and gives H–I", "ωB97M-V": 66.1, "PBE0-D3(BJ)": 75.5, "r²SCAN-D4": 64.7, "ωB97M(2)": 67.6, "CCSD(T)": 67.7}, {"member": "H2S, which leaves SH on the centre and gives H–I", "ωB97M-V": 33.8, "PBE0-D3(BJ)": 35.2, "r²SCAN-D4": 33.0, "ωB97M(2)": 36.4, "CCSD(T)": 34.9}], "agreement": {"margin": 4.0, "all methods": {"on_each_member's_sign": {"agree": 4, "disagree": 0}, "on_each_pair's_order": {"agree": 6, "disagree": 0}}, "PBE0-D3(BJ) against ωB97M-V": {"on_each_member's_sign": {"agree": 4, "disagree": 0}, "on_each_pair's_order": {"agree": 6, "disagree": 0}, "mean_difference": 7.78, "mean_absolute_difference_as_percent_of_the_mean_size": 14.3, "mean_absolute_difference_in_changes_between_members_as_percent_of_their_mean_size": 20.6}, "r²SCAN-D4 against ωB97M-V": {"on_each_member's_sign": {"agree": 4, "disagree": 0}, "on_each_pair's_order": {"agree": 6, "disagree": 0}, "mean_difference": -0.225, "mean_absolute_difference_as_percent_of_the_mean_size": 3.7, "mean_absolute_difference_in_changes_between_members_as_percent_of_their_mean_size": 12.3}, "ωB97M(2) against ωB97M-V": {"on_each_member's_sign": {"agree": 4, "disagree": 0}, "on_each_pair's_order": {"agree": 6, "disagree": 0}, "mean_difference": 2.72, "mean_absolute_difference_as_percent_of_the_mean_size": 5.0, "mean_absolute_difference_in_changes_between_members_as_percent_of_their_mean_size": 5.1}, "CCSD(T) against ωB97M-V": {"on_each_member's_sign": {"agree": 4, "disagree": 0}, "on_each_pair's_order": {"agree": 6, "disagree": 0}, "mean_difference": 2.7, "mean_absolute_difference_as_percent_of_the_mean_size": 5.0, "mean_absolute_difference_in_changes_between_members_as_percent_of_their_mean_size": 14.7}}}, {"quantity": "the saddle point's enthalpy over the separate reactants at 298 K, in kJ/mol", "methods_and_checks": ["Single points, in Gaussian bases, on PBE0-D3(BJ) structures, with shared vibrational and spin–orbit terms. CCSD(T) is in a triple-zeta basis, with MP2's correction to quadruple zeta. A member may never have been made. The check that follows covers only the members that are marked as within it. A check on 9 measured activation energies (of β-hydride elimination from alkyls of B, Al and Ga, and of the decay of SiH4, Si2H6 and GeH4) missed its marks, as only 5 gave a saddle in PBE0. With ωB97M-V added for such saddles, 9 of the same cases give one, and ωB97M-V is off by a mean of 10 kJ/mol (6.3%), and most on Si2H6, whose saddle lies under its products. Its changes between like molecules are 83% off, and too few are clear for a verdict. Any complex of the two reactants isn't calculated here. Where a Lewis acid meets a base such as NH3 or H2O, the barrier from their complex can be higher by 100 kJ/mol or more."], "members": [{"member": "HF, which leaves F on the centre and gives H–I", "note": "In enthalpy the saddle lies below the separate products, so parting those takes more than this barrier.", "ωB97M-V": 34.5, "PBE0-D3(BJ)": 33.8, "r²SCAN-D4": 18.8, "ωB97M(2)": 38.1, "CCSD(T)": 41.7}, {"member": "NH3, which leaves NH2 on the centre and gives H–I", "note": "PBE0-D3(BJ) gave no saddle here that could be followed down to both sides, so for this barrier the structures and vibrations of the saddle and the reactants are ωB97M-V's. In enthalpy the saddle lies below the separate products, so parting those takes more than this barrier.", "ωB97M-V": 66.4, "PBE0-D3(BJ)": 60.1, "r²SCAN-D4": 55.9, "ωB97M(2)": 68.4, "CCSD(T)": 64.6}, {"member": "H2O, which leaves OH on the centre and gives H–I", "note": "In enthalpy the saddle lies below the separate products, so parting those takes more than this barrier.", "ωB97M-V": 55.4, "PBE0-D3(BJ)": 55.6, "r²SCAN-D4": 46.0, "ωB97M(2)": 56.9, "CCSD(T)": 56.4}, {"member": "H2S, which leaves SH on the centre and gives H–I", "ωB97M-V": 38.6, "PBE0-D3(BJ)": 20.2, "r²SCAN-D4": 19.8, "ωB97M(2)": 40.6, "CCSD(T)": 37.3}], "agreement": {"margin": 4.0, "all methods": {"on_each_member's_sign": {"agree": 4, "disagree": 0}, "on_each_pair's_order": {"agree": 5, "disagree": 1}}, "PBE0-D3(BJ) against ωB97M-V": {"on_each_member's_sign": {"agree": 4, "disagree": 0}, "on_each_pair's_order": {"agree": 5, "disagree": 1}, "mean_difference": -6.3, "mean_absolute_difference_as_percent_of_the_mean_size": 13.1, "mean_absolute_difference_in_changes_between_members_as_percent_of_their_mean_size": 54.6}, "r²SCAN-D4 against ωB97M-V": {"on_each_member's_sign": {"agree": 4, "disagree": 0}, "on_each_pair's_order": {"agree": 5, "disagree": 0, "too_close_to_tell": 1}, "mean_difference": -13.6, "mean_absolute_difference_as_percent_of_the_mean_size": 27.9, "mean_absolute_difference_in_changes_between_members_as_percent_of_their_mean_size": 29.7}, "ωB97M(2) against ωB97M-V": {"on_each_member's_sign": {"agree": 4, "disagree": 0}, "on_each_pair's_order": {"agree": 5, "disagree": 0, "too_close_to_tell": 1}, "mean_difference": 2.28, "mean_absolute_difference_as_percent_of_the_mean_size": 4.7, "mean_absolute_difference_in_changes_between_members_as_percent_of_their_mean_size": 5.6}, "CCSD(T) against ωB97M-V": {"on_each_member's_sign": {"agree": 4, "disagree": 0}, "on_each_pair's_order": {"agree": 5, "disagree": 1}, "mean_difference": 1.27, "mean_absolute_difference_as_percent_of_the_mean_size": 5.8, "mean_absolute_difference_in_changes_between_members_as_percent_of_their_mean_size": 26.0}}}]}